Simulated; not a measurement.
{"formula": "Ba2ZnUO6", "space_group": "Fm-3m", "property": "electric field gradients and quadrupole couplings", "method": {"name": "r²SCAN", "program": "dft", "known_error": "In our tests on 74 crystals, 83 quadrupole couplings of various elements lay typically 10% from the measured ones, and within 25% four times in five, though small ones can be far off."}, "notes": ["The gradients are for atoms at rest. Vzz is the tensor's principal value of largest size. A coupling is the size of eQVzz/h, for the isotope's tabulated quadrupole moment Q (Stone, IAEA, INDC(NDS)-0833, 2021).", "Spin–orbit coupling is left out, which can move the gradients at and beside U. In our tests it moved some heavy elements' by next to nothing, and Bi's in Bi₂Se₃ by over half.", "The remaining notes are on the crystal's structure and ground state.", "Where empty 5f levels set the gap, that in r²SCAN can be far narrower than a hybrid functional's, and we haven't tested it against measurement.", "With spin–orbit coupling a gap in r²SCAN is usually too narrow, so it needn't be nearer the real one than the gap without."], "structure": {"cell": {"a": 8.398}, "sites": [["Ba", "8c", 0.25, 0.25, 0.25], ["Zn", "4a", 0, 0, 0], ["U", "4b", 0.5, 0.5, 0.5], ["O", "24e", 0.2523, 0, 0]], "relaxed_in": "r²SCAN", "starting_structure": "a calculated one from the Materials Project"}, "values": {"sites": {"Ba": {"Vzz_1e21_V_per_m2": 0.0}, "Zn": {"Vzz_1e21_V_per_m2": 0.0}, "U": {"Vzz_1e21_V_per_m2": 0.0}, "O": {"Vzz_1e21_V_per_m2": 2.4, "asymmetry": 0.0, "Vzz_axis": "along ⟨100⟩ (along its bonds to U and Zn)", "isotope": "17O", "quadrupole_coupling_size_MHz": 1.48, "highest_NQR_line_MHz": 0.445}}}, "ground_state": {"method": "r²SCAN", "program": "dft", "energy_above_hull_meV_per_atom": 5, "magnetic_order": "none"}, "notes_on_the_results": {"notes": ["Among the atoms of O, Vzz lies along 3 different directions.", "By Löwdin's projections, O's p orbital along the axis of Vzz holds 1.59 electrons, and the two across it 1.65 each on average. These counts move charge from anions to cations, so they compare only between sites with like neighbours, and to about 0.03 electron. In our tests an imbalance of under 0.2 electron followed the gradient poorly."]}, "run_times": {"this_property": ["r²SCAN single point with electric field gradients (10 atoms, 7×7×7 k-mesh): 9 s on 4 vCPUs (AMD EPYC).", "r²SCAN single point (10 atoms, 7×7×7 k-mesh): 8 s on 4 vCPUs (AMD EPYC).", "Together these used 68 vCPU-seconds."]}}